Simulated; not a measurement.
{"formula": "Ta2Ru5CuB2", "space_group": "P4/mbm", "property": "Mössbauer parameters", "of": {"nucleus": "99Ru"}, "method": {"name": "r²SCAN", "program": "dft", "known_error": "In our tests its isomer shifts missed 11 measured ones by 0.06 mm/s on average, of a range of 1.9."}, "notes": ["The parameters are for atoms at rest. Velocities are for the γ ray of 89.4 keV. The coupling is eQVzz, for the excited level's tabulated quadrupole moment Q of +231 mb (Stone, IAEA, INDC(NDS)-0833, 2021). A site's number counts its element's sites in the structure's order.", "The isomer shift is against Ru metal, from the density at the nucleus by a straight line that is fitted to the measured shifts of 11 sites. Four of those are complex ions, which we calculated in salts of our own choice. We haven't compared this nucleus's calculated couplings with measured ones.", "Spin–orbit coupling is left out, which can move the gradients at and beside Ta. In our tests it moved some heavy elements' by next to nothing, and Bi's in Bi₂Se₃ by over half.", "Where the asymmetry is near 1, the signs and Vzz's axis say little."], "values": {"sites": {"Ru1": {"isomer_shift_mm_per_s": -0.07, "quadrupole_coupling_mm_per_s": 0.4, "Vzz_1e21_V_per_m2": 5.16, "asymmetry": 0.91, "Vzz_axis": "along c"}, "Ru2": {"isomer_shift_mm_per_s": -0.19, "quadrupole_coupling_mm_per_s": -0.1, "Vzz_1e21_V_per_m2": -1.34, "asymmetry": 0.18, "Vzz_axis": "at right angles to c"}}, "mean_isomer_shift_mm_per_s": -0.17}, "structure": {"cell": {"a": 9.155, "c": 3.004}, "sites": [["Ta", "4g", 0.1771, 0.6771, 0], ["Ru", "2c", 0, 0.5, 0.5], ["Ru", "8j", 0.0732, 0.2132, 0.5], ["Cu", "2a", 0, 0, 0], ["B", "4g", 0.374, 0.874, 0]], "relaxed_in": "r²SCAN", "starting_structure": "a calculated one from the Alexandria database"}, "ground_state": {"method": "r²SCAN", "program": "dft", "energy_above_hull_meV_per_atom": 27, "magnetic_order": "none"}, "notes_on_the_results": {"notes": ["By Löwdin's projections, Ru1's d orbitals hold 7.22 electrons, and dxy + dx²−y² − (dxz + dyz)/2 − dz² is +0.05, with z along the axis of Vzz; Ru2's d orbitals hold 7.31 electrons, and dxy + dx²−y² − (dxz + dyz)/2 − dz² is +0.01, with z along the axis of Vzz. These counts move charge from anions to cations, so they compare only between sites with like neighbours, and to about 0.03 electron. A positive imbalance makes Vzz more positive, but uneven p orbitals, which aren't counted, often outweigh it."]}, "run_times": {"this_property": ["r²SCAN single point with electric field gradients, 2 runs (20 atoms): 12 s (700 k-points) and 17 s (352 k-points) on 16 vCPUs.", "r²SCAN single point (20 atoms, 352 k-points): 21 s on 16 vCPUs (Intel Xeon).", "Together these used 13 vCPU-minutes."]}}